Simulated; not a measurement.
{"formula": "Sr2ZnHfSe5", "space_group": "Cmc2_1", "property": "Bader charges", "method": {"name": "r²SCAN+rVV10, with Bader's analysis of the density", "program": "our DFT code", "known_error": "In our tests on over 100 crystals, our DFT code's and VASP's mean charges of an element differed by 0.01 e in the median, and by about 0.3 e at most, in perchlorates, where our DFT code's match a calculation with all the electrons."}, "notes": ["Sites are numbered by element in the order of the structure's list, and are given only where an element's atoms differ by 0.05 e or more.", "A Bader charge is not an oxidation state: in a salt it's usually smaller, and in an alloy it also counts how the atoms share the space.", "Our own script averages the atoms' charges, and gives any maximum of the density on a bond between two like atoms of a non-metal or metalloid to those atoms.", "The values leave out spin–orbit coupling."], "caution": "The crystal's structure or ground state is in some doubt; see the notes after the results.", "values": {"mean_charges_e": {"Sr": 1.52, "Zn": 0.77, "Hf": 2.12, "Se": -1.19}, "charges_of_unlike_sites_e": {"Se1": -1.0, "Se2": -1.23, "Se3": -1.21, "Se4": -1.3, "Se5": -1.2}, "mean_basin_volumes_Å3": {"Sr": 19.0, "Zn": 14.1, "Hf": 13.5, "Se": 32.5}}, "structure": {"cell": {"a": 4.018, "b": 17.902, "c": 12.694}, "sites": [["Sr", "4a", 0, 0.1098, 0], ["Sr", "4a", 0, 0.1251, 0.3697], ["Zn", "4a", 0, 0.4436, 0.2408], ["Hf", "4a", 0, 0.2088, 0.6654], ["Se", "4a", 0, 0.0588, 0.6331], ["Se", "4a", 0, 0.2855, 0.0232], ["Se", "4a", 0, 0.3032, 0.3106], ["Se", "4a", 0, 0.3544, 0.6801], ["Se", "4a", 0, 0.5006, 0.4081]], "relaxed_in": "r²SCAN+rVV10", "starting_structure": "a calculated one from the Alexandria database"}, "ground_state": {"method": "r²SCAN+rVV10", "program": "our DFT code", "energy_above_hull_meV_per_atom": 24, "magnetic_order": "none"}, "notes_on_the_results": {"notes": ["The remaining notes are on the crystal's structure and ground state.", "At its size, the gap in r²SCAN+rVV10 is typically 20 to 40% too narrow, by our tests, and can be under half the real one."]}, "run_times": {"this_property": ["Our DFT code, r²SCAN+rVV10 single point with Bader charges (18 atoms, 120 k-points): 32 s on 16 vCPUs (AMD EPYC)."]}}